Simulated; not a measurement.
{"formula": "Ca2CdOsO6", "space_group": "R3", "property": "band gap", "method": {"name": "HSE06, without phonons or spin–orbit coupling", "program": "dft", "known_error": "In our one test on a magnet of a 4d or 5d metal HSE06's gap was about 2 eV wider than the measured one, and in 44 magnetic insulators of 3d metals it missed by 0.7 eV on average."}, "notes": ["The least direct gap is taken within one spin.", "HSE06's band edges were sought on its k-mesh, at points where the ground state's bands lie at or near their edges, and where its own levels pointed to a narrower gap. So a place that symmetry doesn't fix is usually taken from those bands, and is only rough.", "HSE06 with spin–orbit coupling isn't set up here for magnets.", "Spin–orbit coupling, which is left out, may change this gap.", "Coordinates of k are in the reciprocal axes of the conventional cell.", "The remaining notes are on the crystal's structure and ground state.", "Without a U, r²SCAN can turn an insulating oxide or halide with moments into a metal.", "The magnetic orders were compared without spin–orbit coupling, which is strong on Os, and can change which is lowest.", "r²SCAN can give a metal moments that are too large, or that the real one lacks, and can choose the wrong order."], "caution": "Some of these results are doubtful; see the notes after them.", "values": {"band_gap_eV": 1.0, "gap_type": "indirect, but nearly direct", "valence_top_at": "near k = (0, 0, 0.6)", "conduction_bottom_at": "Γ", "least_direct_gap_eV": 1.03, "least_direct_gap_at": "near k = (0, 0, 0.6)", "band_gap_with_spin_orbit_eV": null}, "structure": {"cell": {"a": 5.633, "c": 14.202}, "sites": [["Ca", "3a", 0, 0, 0], ["Ca", "3a", 0, 0, 0.4957], ["Cd", "3a", 0, 0, 0.2255], ["Os", "3a", 0, 0, 0.7136], ["O", "9b", 0.0212, 0.4082, 0.45], ["O", "9b", 0.0806, 0.6979, 0.2944]], "relaxed_in": "r²SCAN", "starting_structure": "a calculated one from the Alexandria database"}, "ground_state": {"method": "r²SCAN", "program": "dft", "energy_above_hull_meV_per_atom": 22, "band_gap_eV": 0.0, "band_gap_with_spin_orbit_eV": 0.0, "magnetic_order": "ferromagnetic"}, "notes_on_the_results": {"notes": ["At their nearest, the two edges' k-points lie 0.27 Å⁻¹ apart.", "Both edges belong to the majority spin.", "HSE06 can hold up moments and open a false gap in a compound of a 4d or 5d metal that is really a metal, as many ruthenates and molybdates are.", "The structure was relaxed as a metal's, since r²SCAN leaves it no gap.", "The remaining notes are on the crystal's structure and ground state.", "The Os ions lie on a symmetry axis and, by a rough count from the net moment, may have their d level partly filled. Uniform strains that split it led to no clearly lower state, but no run started from a Jahn–Teller distortion that alternates from ion to ion. So r²SCAN could have missed a gap that needs such a distortion, or an order of the orbitals or charges."]}, "run_times": {"this_property": ["HSE06 single point with band energies (10 atoms, 5×5×5 k-mesh, bands at 6 k-points, spin-polarised): 1.9 min on 16 vCPUs (Intel Xeon)."]}}